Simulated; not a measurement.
{"formula": "Al2SiO5", "space_group": "Pnma", "property": "point defect", "of": {"defect": "O vacancy", "site": ["O", "4c", 0.0017, 0.25, 0.5231]}, "method": {"name": "DD-RSH-CAM supercell at one k-point, with the atoms held where r²SCAN left them after a search in PBEsol, and corrected for its size", "program": "VASP 6.6.1, with our DFT code for the band gap and the permittivities, and pydefect 0.10.1 for the correction", "known_error": "Seven anion vacancies' levels were 0.2 eV from measured ones on average."}, "notes": ["Only the nearest neighbours are listed, so longer bonds may be left out.", "In our tests on nine oxides of Zn, Cd or main-group metals, DD-RSH-CAM's gap was always wider than the measured one, by 0.7 eV on average. So this gap may be too wide, and levels may lie nearer one edge or both than is given.", "The remaining notes are on the crystal's structure and ground state.", "The gap in r²SCAN is typically 20 to 30% too narrow, by our tests."], "caution": "Some of these results are doubtful; see the notes after them.", "structure": {"cell": {"a": 7.68, "b": 5.767, "c": 7.499}, "sites": [["Al", "4a", 0, 0, 0], ["Al", "4c", 0.1549, 0.25, 0.3575], ["Si", "4c", 0.3403, 0.25, 0.8464], ["O", "4c", 0.0017, 0.25, 0.5231], ["O", "4c", 0.0665, 0.25, 0.1431], ["O", "4c", 0.4091, 0.25, 0.6399], ["O", "8d", 0.2227, 0.0143, 0.8742]], "relaxed_in": "r²SCAN", "starting_structure": "a measured one from the Crystallography Open Database"}, "values": {"host_band_gap_eV": 9.55, "stable_charges": [2, 0], "further_charges_may_be_stable": true, "transition_levels": [{"charges": "+2/0", "above_valence_band_eV": 5.64, "below_conduction_band_eV": 3.91}]}, "ground_state": {"method": "r²SCAN", "program": "our DFT code", "energy_above_hull_meV_per_atom": 0, "magnetic_order": "none"}, "notes_on_the_results": {"notes": ["Charges from +2 to 0 were calculated, in a supercell of 64 atoms whose images lie 9.5 Å apart. There, at one mean-value k-point, away from Γ, VASP relaxed ten defect structures with PBEsol, and then, with r²SCAN, the best at each charge that the defect held. A relaxation stops, often at its first step in the second functional, once it is predicted to gain under 4 meV more in the first or 8 meV in the second, and that gain is counted. One that runs out of steps may have up to 50 meV left. The size correction (after Kumagai and Oba) uses a static permittivity of 6.5 to 7.5 by axis. Of three sites it is on the one that is lowest at a charge of +2, by 1.12 and 3.84 eV in PBEsol. Its other charges were started only there, and on another site its levels may differ. Of the four sites that O has, only three were calculated.", "VASP then ran DD-RSH-CAM on three of the defect's structures and on the perfect cell, with the atoms held. Those are the states that were stable in r²SCAN or might become so, and the hybrid hasn't tested any other charge. The valence-band top is the perfect cell's highest level, moved by r²SCAN's step from its k-point to the true top, and the gap of 9.5 eV is DD-RSH-CAM's by our DFT code. DD-RSH-CAM's share of exact exchange falls from 100% at short range to 36% at long range, which is the inverse of the crystal's electronic permittivity, and is half way between at 0.3 Å.", "As the Fermi level rises through the gap, the defect's charge goes from +2 to 0. (+2/0) lies 5.64 eV above the valence-band top and 3.91 eV below the conduction-band bottom. It takes more than one electron at once (negative U), and there the charge +1 lies 0.67 eV higher. No negative state was found to be stable in the gap.", "Counting from the valence-band top, the study from r²SCAN's energies, in HSE06's gap of 7.1 eV, has (+2/0) at 3.73 eV. That puts (+2/0) 3.34 eV below HSE06's conduction-band bottom.", "At a charge of +2, one Si atom nearby moves 1.2 Å away from the site, and then has 4 O at 1.61 to 1.76 Å. At a charge of 0, its nearest Si (at first 1.58 Å away) moves about 0.3 Å inwards, and its nearest Al (at first 1.71 Å away) moves about 0.3 Å inwards.", "At a charge of 0, DD-RSH-CAM leaves a force of 1.2 eV/Å, net of any in the perfect cell, on an atom, so that state might gain up to some tenths of an eV by relaxing.", "No run was made at a negative charge, since the search stops where PBEsol shows no level of the defect's own for more electrons, so such a state isn't ruled out.", "Another form of this crystal is 5 meV per atom lower, so this one may be unstable to a distortion that this supercell can't hold."]}, "run_times": {"this_property": ["Our DFT code, r²SCAN DFPT permittivity and Born charges with their ground state (32 atoms, 36 k-points, further k-points of its own for the field's response): 14 s on 16 vCPUs (AMD EPYC).", "Our DFT code, RPA@r²SCAN dielectric matrix at one q-point with its ground state (32 atoms, 2 k-points, 1,386 empty bands, 150 eV screening cutoff): 40 s on 16 vCPUs (AMD EPYC).", "Our DFT code, DD-RSH-CAM single point (32 atoms, 16 k-points): 56 s on 16 vCPUs (AMD EPYC).", "Our DFT code, DD-RSH-CAM's screened stand-in single point with band energies (32 atoms, 16 k-points, bands at 2 k-points): 1.7 min on 16 vCPUs (AMD EPYC).", "Our DFT code, r²SCAN single point (32 atoms, 36 k-points): 11 s on 4 vCPUs (AMD EPYC).", "Our DFT code, HSE06 single point with band energies (32 atoms, 16 k-points, bands at 2 k-points): 62 s on 16 vCPUs (AMD EPYC).", "Our DFT code, r²SCAN single point with band energies (32 atoms, 54 k-points, bands at 4 k-points): 15 s on 4 vCPUs (AMD EPYC).", "Our DFT code, r²SCAN DFPT Γ-point phonons, permittivity and Born charges with their ground state (32 atoms, 36 k-points, further k-points of its own for the field's response): 47 s on 16 vCPUs (AMD EPYC).", "pydefect, finite-size charge corrections, 10 runs: 2 s each on 4 vCPUs, summing to 20 s.", "Its runs, timed or not, include those on the perfect crystal, and the semilocal search for the defect's structures."]}}